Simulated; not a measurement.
{"formula": "SrMg2CoGa", "space_group": "P4/mmm", "property": "plasma frequency and Fermi velocity", "method": {"name": "r²SCAN", "program": "The DFT code and BoltzTraP2 26.3.1", "known_error": "In our tests on 28 metals, its plasma frequencies missed the measured ones by 13% in the median and were mostly too high, most of all in the magnets Fe and FeSn, at 1.7 and 2.6 times the measured."}, "notes": ["BoltzTraP2 interpolated the bands from 550 irreducible k-points. The sums over the Fermi surface are at 300 K, without spin–orbit coupling. The plasma frequency is Drude's, unscreened. All electrons are taken to have one mean free path λ, which isn't calculated. Correlations that make electrons heavier are left out.", "These are the figures of the magnetic order that is given, and can change much with that order.", "The remaining notes are on the crystal's structure and ground state.", "r²SCAN puts the magnetic metals Cr, Fe and Co too low in energy beside many of their compounds, so one that has been made can seem unstable, most of all where that element is among its competing phases.", "r²SCAN can give a metal moments that are too large, or that the real one lacks, and can choose the wrong order."], "values": {"plasma_frequency_eV": 1.74, "rms_fermi_velocity_1e5_m_per_s": 2.79, "resistivity_times_mean_free_path_1e-16_ohm_m2": 53.4, "lowest_plasma_frequency_eV": 1.57, "highest_plasma_frequency_eV": 2.04, "resistivity_times_mean_free_path_along_best_axis_1e-16_ohm_m2": 38.3, "resistivity_times_mean_free_path_along_worst_axis_1e-16_ohm_m2": 66.4}, "structure": {"cell": {"a": 4.906, "c": 4.673}, "sites": [["Sr", "1a", 0, 0, 0], ["Mg", "2e", 0, 0.5, 0.5], ["Co", "1d", 0.5, 0.5, 0.5], ["Ga", "1c", 0.5, 0.5, 0]], "relaxed_in": "r²SCAN", "starting_structure": "a calculated one from the Alexandria database"}, "ground_state": {"method": "r²SCAN", "program": "dft", "energy_above_hull_meV_per_atom": 147, "magnetic_order": "antiferromagnetic"}, "notes_on_the_results": {"notes": ["The plasma frequency is 1.57 eV in the ab plane and 2.04 along c, with a root mean square of 1.74. On their own k-mesh, these sums have 0.34 states per eV and atom at the Fermi level.", "The resistivity times λ is 66.4 × 10⁻¹⁶ Ω m² in the ab plane and 38.3 along c, with a harmonic mean of 53.4."]}, "run_times": {"this_property": ["r²SCAN single point with band energies, 7 runs (10 atoms, 384 k-points, spin-polarised): from 15 s (bands at 40 k-points) to 44 s (bands at 320 k-points) on 16 vCPUs (AMD EPYC), summing to 3.8 min.", "BoltzTraP2, band interpolation and Boltzmann transport, 4 runs (10 atoms, 12 bands): from 7 s (40 irreducible k-points) to 9 s (550 irreducible k-points) on 4 vCPUs (AMD EPYC), summing to 30 s.", "Together these used 62 vCPU-minutes."]}}